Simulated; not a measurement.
{"formula": "Ca8Bi5Te", "space_group": "I-4", "property": "plasma frequency and Fermi velocity", "method": {"name": "r²SCAN+rVV10", "program": "The DFT code and BoltzTraP2 26.3.1", "known_error": "In our tests on 28 metals, its plasma frequencies missed the measured ones by 13% in the median and were mostly too high, most of all in the magnets Fe and FeSn, at 1.7 and 2.6 times the measured."}, "notes": ["BoltzTraP2 interpolated the bands from 75 irreducible k-points. The sums over the Fermi surface are at 300 K, without spin–orbit coupling. The plasma frequency is Drude's, unscreened. All electrons are taken to have one mean free path λ, which isn't calculated. Correlations that make electrons heavier are left out."], "values": {"plasma_frequency_eV": 1.62, "rms_fermi_velocity_1e5_m_per_s": 2.65, "resistivity_times_mean_free_path_1e-16_ohm_m2": 54.3}, "structure": {"cell": {"a": 9.56, "c": 9.586}, "sites": [["Ca", "8g", 0.0719, 0.176, 0.3002], ["Ca", "8g", 0.076, 0.3236, 0.945], ["Bi", "2a", 0, 0, 0], ["Bi", "8g", 0.1271, 0.2514, 0.6225], ["Te", "2c", 0, 0.5, 0.25]], "relaxed_in": "r²SCAN+rVV10", "starting_structure": "a calculated one from the Alexandria database"}, "ground_state": {"method": "r²SCAN+rVV10", "program": "dft", "energy_above_hull_meV_per_atom": 0, "magnetic_order": "none"}, "notes_on_the_results": {"notes": ["On their own k-mesh, these sums have 0.45 states per eV and atom at the Fermi level.", "The resistivity times λ is 53.3 × 10⁻¹⁶ Ω m² in the ab plane and 56.4 along c, with a harmonic mean of 54.3.", "The remaining notes are on the crystal's structure and ground state.", "The ground state's Fermi level lies about 0.5 eV below a gap of about 1.3 eV, with 1 hole between them for every 14 atoms.", "Spin–orbit coupling takes the ground state's density of states at the Fermi level from 0.44 to 0.31 per eV per atom."]}, "run_times": {"this_property": ["r²SCAN+rVV10 single point with band energies, 3 runs (14 atoms, 96 k-points): from 17 s (bands at 32 k-points) to 68 s (bands at 320 k-points) on 16 vCPUs (AMD EPYC), summing to 1.7 min.", "BoltzTraP2, band interpolation and Boltzmann transport, 2 runs (14 atoms): 2 s (4 bands, 32 irreducible k-points) and 2 s (5 bands, 75 irreducible k-points) on 4 vCPUs (AMD EPYC).", "Together these used 27 vCPU-minutes."]}}